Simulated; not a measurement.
{"formula": "NaLi2PbF8", "space_group": "P2/m", "property": "band gap", "method": {"name": "HSE06, without phonons or spin–orbit coupling, but for the values that name the coupling", "program": "dft", "known_error": "We have no test on such magnets, and in our tests on 44 magnetic insulators of 3d metals HSE06 missed the measured gap by 0.7 eV on average."}, "notes": ["The least direct gap is taken within one spin.", "That is with the moments along c, and is only an estimate, since a magnet's band edges may be other states in the two methods.", "Coordinates of k are in the reciprocal axes of the conventional cell.", "The remaining notes are on the crystal's structure and ground state.", "r²SCAN can choose the wrong magnetic order, or give one to a crystal that really has none."], "caution": "The crystal's structure or ground state is in some doubt; see the notes after the results.", "values": {"band_gap_eV": 3.62, "gap_type": "indirect, but nearly direct", "valence_top_at": "zone-boundary point k = (0.5, 0.5, −0.5)", "conduction_bottom_at": "zone-boundary point k = (0.5, 0, 0)", "least_direct_gap_eV": 3.63, "least_direct_gap_at": "zone-boundary point k = (0.5, 0, 0)", "band_gap_with_spin_orbit_eV": 3.62, "sizes_of_the_largest_moments_within_atomic_spheres_μB": {"F": 0.49}}, "structure": {"cell": {"a": 4.438, "b": 6.749, "c": 4.92, "beta": 92.92}, "sites": [["Na", "1a", 0, 0, 0], ["Li", "2l", 0.5, 0.2578, 0.5], ["Pb", "1b", 0, 0.5, 0], ["F", "2m", 0.2126, 0, 0.5865], ["F", "2n", 0.2668, 0.5, 0.664], ["F", "4o", 0.2538, 0.2684, 0.1685]], "relaxed_in": "r²SCAN", "starting_structure": "a calculated one from the Alexandria database"}, "ground_state": {"method": "r²SCAN", "program": "dft", "energy_above_hull_meV_per_atom": 66, "band_gap_eV": 1.93, "band_gap_with_spin_orbit_eV": 1.93, "magnetic_order": "ferromagnetic", "kind_of_order_is_decided_in_this_method": false}, "notes_on_the_results": {"notes": ["Both edges belong to the minority spin.", "Spin–orbit coupling doesn't change the gap in r²SCAN on this structure, and so is taken not to change HSE06's.", "The remaining notes are on the crystal's structure and ground state.", "Started from a learned potential's guess instead, DFT relaxes the crystal into another form, with space group P2/m and 12.69 Å³ per atom, which is 15 meV per atom lower, and which the energy above the hull doesn't count.", "The magnetic order is undecided, since the lowest states are too close to rank with confidence."]}, "run_times": {"this_property": ["HSE06 single point with band energies (12 atoms, 48 k-points, bands at 4 k-points, spin-polarised): 25 s on 16 vCPUs (Intel Xeon)."]}}